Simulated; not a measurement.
{"title": "Selective deposition: a molecule's loss from a full layer of OctPO₃H₂ [octylphosphonic acid] on bare W(110), by H₂ [hydrogen]", "notation": "A star marks what is bound to the surface. Where an atom or a bond is called the face's, it may be the layer's.", "scope": "Only a few sorts of loss were searched, and “the by-product” is whatever leaves the layer. The co-reactant has to react within the layer. Any that splits elsewhere on the metal and diffuses in is left out. No other isomer of what leaves was searched.", "series": [{"series": "Selective deposition: a molecule's loss from a layer of OctPO₃H₂ [octylphosphonic acid] on each surface, by H₂ [hydrogen]", "what_changes": "the surface"}, {"series": "Selective deposition: a molecule's loss from a layer of each inhibitor on bare W(110), by H₂ [hydrogen]", "what_changes": "the inhibitor"}, {"series": "Selective deposition: a molecule's loss from a layer of OctPO₃H₂ [octylphosphonic acid] on bare W(110), by each co-reactant", "what_changes": "the co-reactant"}], "method": {"slab": "The slab was cut from the bulk crystal, with 4 atomic layers. The lowest 2 are held at the bulk's places. Its pattern was then repeated in a wider cell. It carries a layer of PC₈H₁₈O₃ from OctPO₃H₂, held by O–W bonds (OctPO₃H₂ → PC₈H₁₈O₃* + ½ H₂), with 8 in the cell, or 5.4 per nm². Learned potentials proposed that packing, and it's full by our own criterion. For each sort of loss up to three molecules were tried, from the half that the potential finds better held (or the nearest pairs, for a disulfide), and the easiest is given. A weaker one may go sooner, and the last ones later. For this record DFT relaxed all but the 42 held atoms of the slab's 324 (W₈₄P₈C₆₄H₁₄₄O₂₄), in a periodic cell of 12.94 by 12.94 Å at 118° (1.48 nm²) that is 37.5 Å high.", "dft": "Plane-wave PAW DFT, with a cutoff of 540 eV (around which the plane waves fade out), a 2×2 mesh of k-points shifted from Γ by 0.5 and 0.5 of a step, Gaussian smearing of 0.2 eV and a dipole correction. Each gas is one molecule in a box, at the same cutoff. Structures were converged on r²SCAN+rVV10's own forces, to 0.03 eV/Å unless a doubt says otherwise, by our optimiser, in which a learned potential only chooses the next point. Each energy is then a single point with a search for lower electronic states, magnetic ones included. The values in optB88-vdW, rev-vdW-DF2 and RPBE are such single points on r²SCAN+rVV10's structures, and not those methods' own minima or saddles. RPBE has no dispersion term, so can put a state that dispersion binds, as it does a large adsorbed molecule, far too high.", "search_for_poses": "The bound state is the lowest unreacted one that the searches for reactions met, so only places near the reacting sites were tried.", "search_for_reactions": "The sorts of reaction were chosen by rule, from the molecule's groups and the face's sites. Each was searched with the potential PET-MAD (PET-MAD-S 1.6, learned from r²SCAN without spin), with D3(BJ) added, from many docked starts at a few sites of each kind, by climbing from half-made bonds and by driving them. DFT followed the likeliest paths of the likeliest sorts, going by their tops and by how firmly their products are held. A product is its own path's, and a lower one may lie at another site. A saddle has a negative curvature in DFT, and was followed down on both sides. No barrier was searched for between the gas, the bound state and a path's own start. A lower path, or another reaction altogether, may exist.", "warnings": "The optimiser's points go through the program's interface for dynamics, which can warn of a trajectory's energy whenever the search jumps to an unrelated structure. A real change of electronic state at a given structure shows against its single point, and is then listed as a doubt.", "states": "All of these are r²SCAN+rVV10's, unless a key names another method. An atom's number is its place in the cell, and a bonded neighbour is any atom within about 1.3 times the sum of the covalent radii, which at a saddle can be a mere contact. Energies count from the surface before the step, with any arriving gas far away. An imaginary wavenumber is from DFT's curvature along a direction that the optimiser's model gave, so its size is a lower limit. Where a molecule has no bound empty level, its LUMO is a state of its box. A d band's centre is taken from 10 eV below the Fermi level to 5 eV above. The dipole is the whole cell's, and is positive where its positive end is on top. Lists of vibrations hold the other atoms still, and so can give a smaller imaginary one. Positions are those of the molecule and the atoms that hold it, with the vacuum along +z."}, "known_errors": ["This method's transition states missed our check against measurements: r²SCAN+rVV10 put 18 of 19, mostly of small molecules on silicon and metals, lower against the gas than experiments do, and was off by 0.38 eV on average (76% of their mean size, or 3.7 decades in a rate at 250 °C), and rev-vdW-DF2 by 0.30 eV (59%). A second check judged r²SCAN+rVV10's mean errors by pass marks that we fixed beforehand. Its measurements are mostly of small molecules, and its desorptions mostly of weakly bound ones, near 200 K. The 55 free-energy barriers to desorption from metals were 22% off, mostly too high, which passes, but is no better than guessing one value for all (rev-vdW-DF2 was 30% off, mostly too low, and misses). Without Au and Ag r²SCAN+rVV10's error is 32%, which would miss. The 31 on bare oxides and graphite were 18% off, which passes (rev-vdW-DF2 was 29% off, and misses). The 20 prefactors of desorption were 1.5 decades off, mostly too high, which only just passes, but is no better than guessing one value for all. The 16 free-energy barriers to a first reaction on metals were 26% off, mostly too low, which misses (rev-vdW-DF2 was 26% off, mostly too low, and misses). The 14 free-energy barriers to a layer's decomposition on metals were 51% off, mostly too high, which misses, and is no better than guessing one value for all (rev-vdW-DF2 was 50% off, and misses). The worst was four times too high, in a perfect layer that left its fragments no free site, and 3 more layers gave no value. The 10 chances that a precursor reacts at a collision were 4.2 decades off, too high in 8, which misses, and is no better than guessing one value for all (rev-vdW-DF2 was 4.0 decades off, too high in 8, and misses). About half of those references are our estimates from the dose that saturates a face, whereas the calculation is for its best site. The 12 chances that H₂ or CH₄ reacts at a collision with a metal were 1.6 decades off, too high in 12, which passes (rev-vdW-DF2 was 1.0 decades off, too high in 10, and passes). The 43 full layers' densities were 27% off, which misses. On metals the outcome was right for 42 of 43 molecules that react on heating, and 18 of 27 that leave whole, which misses. Another 5 of its slowest cases hadn't ended. No rate was checked for a precursor of Mo, Ru or Hf, on a native oxide, or for any precursor on a layer.", "Outside the rates, energies are electronic ones, extrapolated to no smearing, with no zero-point, thermal or entropy terms and no spin–orbit coupling. They hold for this slab and coverage, and the slab's size wasn't varied for this case.", "The layer is one small, perfect patch, and its neighbours' rearranging adds noise to every energy. A molecule beside a gap, a step or an earlier loss may go much sooner. One that has made further bonds to the face or to its neighbours, which this layer leaves out, may go much later.", "These are calculated steps on ideal slabs, and no forecast of whether or where a film grows, even where the methods agree. A rule that we built on such steps called 22 of 50 published cases of selective deposition rightly (44%), where always saying “no selectivity” gets 25."], "doubts": ["Some of these results are doubtful; see the notes after them."], "binding": {"value": {"quantity": "adsorption energy, which is negative where it binds. With its sign turned it's the barrier to desorption, if none lies in the way of adsorption", "eV": {"r²SCAN+rVV10": -0.24, "optB88-vdW": -0.02, "rev-vdW-DF2": -0.11, "RPBE": 0.33}, "agreement": "The slab's 3 methods with dispersion agree on the sign, and span 0.22 eV, or 92% of r²SCAN+rVV10's value. RPBE, without dispersion, has the opposite sign to r²SCAN+rVV10."}, "held_by": "2 bonds between its H and the face's W", "shortest_distances_Å": {"its H to the face's W": 1.85}, "its_most_stretched_bond": "H–H, by 16%", "states": {"the surface alone": {"bonded_neighbours_Å": {"W79": "10 W at 2.61 to 3.18"}, "bader_charges_e": {"W79": 0.01}, "work_function_eV": 2.2, "d_band_centres_from_the_fermi_level_eV": {"W79": -0.33}, "dipole_e_Å": 2.34}, "the free molecule": {"bonded_neighbours_Å": {"H325": "H326 0.74", "H326": "H325 0.74"}, "bader_charges_e": {"H325": 0.0, "H326": 0.0}, "homo_lumo_gap_eV": {"r²SCAN+rVV10": 10.91}}, "the bound molecule": {"bonded_neighbours_Å": {"W79": "H326 1.85, H325 1.85, 10 W at 2.63 to 3.21", "H325": "H326 0.86, W79 1.85", "H326": "H325 0.86, W79 1.85"}, "bader_charges_e": {"W79": 0.13, "H325": -0.1, "H326": -0.01, "sum over the atoms from the gas": -0.11}, "work_function_eV": 2.2, "dipole_e_Å": 2.34}}, "vibrations": {"method": "r²SCAN+rVV10, harmonic, with imaginary wavenumbers written as negative", "moving_atoms": "H3O", "zero_point_energy_less_the_reactants_eV": 0.16, "wavenumbers_per_cm": [2837, 2739, 1718, 1269, 1025, 886, 772, 563, 460, 377, 369, 297]}, "positions_Å": "W79 -5.76 8.73 12.57; H325 -5.65 8.80 14.42; H326 -5.27 8.06 14.22"}, "reactions": [{"sort": "the group's replacement by the co-reactant", "equation": "C₈H₁₈O₃P* + H₂ → OctPO₃H₂ + H*", "reacting_bonds": {"where_the_path's_search_began": "at a W atom bonded to ten W, for the second molecule that was tried", "bonds_to_form": ["H326–O155"], "bonds_to_break": ["H325–H326"], "pairs_that_the_search_drew_together": ["H325–W79"], "bonds_free_to_break_or_stay": ["O154–W70", "O155–W74", "O156–W69"]}, "outcome": "One saddle was found on the path.", "values": [{"quantity": "barrier, from the bound molecule to the highest saddle", "eV": {"r²SCAN+rVV10": 1.14, "optB88-vdW": 1.05, "rev-vdW-DF2": 1.07, "RPBE": 1.01}, "agreement": "The slab's 3 methods with dispersion span 0.09 eV, or 8% of r²SCAN+rVV10's value."}, {"quantity": "energy of the highest saddle, from the reactants apart", "eV": {"r²SCAN+rVV10": 0.89, "optB88-vdW": 1.03, "rev-vdW-DF2": 0.97, "RPBE": 1.35}, "agreement": "The slab's 3 methods with dispersion agree on the sign, and span 0.14 eV, or 16% of r²SCAN+rVV10's value. RPBE, without dispersion, has the same sign as r²SCAN+rVV10."}, {"quantity": "reaction energy with all the products on the surface, from the reactants apart", "eV": {"r²SCAN+rVV10": 0.87, "optB88-vdW": 0.97, "rev-vdW-DF2": 0.93, "RPBE": 1.18}, "agreement": "The slab's 3 methods with dispersion agree on the sign, and span 0.10 eV, or 11% of r²SCAN+rVV10's value. RPBE, without dispersion, has the same sign as r²SCAN+rVV10."}, {"quantity": "reaction energy with the by-product in the gas, from the reactants apart", "eV": {"r²SCAN+rVV10": 2.89, "optB88-vdW": 3.16, "rev-vdW-DF2": 2.56, "RPBE": -1.26}, "agreement": "The slab's 3 methods with dispersion agree on the sign, and span 0.60 eV, or 21% of r²SCAN+rVV10's value. RPBE, without dispersion, has the opposite sign to r²SCAN+rVV10."}, {"quantity": "desorption energy of the by-product, which includes the surface's relaxation afterwards, with no barrier searched for", "eV": {"r²SCAN+rVV10": 2.02, "optB88-vdW": 2.19, "rev-vdW-DF2": 1.63, "RPBE": -2.44}, "agreement": "The slab's 3 methods with dispersion agree on the sign, and span 0.56 eV, or 28% of r²SCAN+rVV10's value. RPBE, without dispersion, has the opposite sign to r²SCAN+rVV10."}], "states": [{"state": "the path's start", "is": "a minimum", "energy_eV": -0.18, "lengths_Å": {"H326–O155": 2.3, "H325–H326": 0.86, "H325–W79": 1.85, "O154–W70": 2.23, "O155–W74": 2.23, "O156–W69": 2.29}, "bonded_neighbours_Å": {"W69": "O156 2.29, 10 W at 2.65 to 3.20", "W70": "O154 2.23, 10 W at 2.70 to 3.19", "W74": "O155 2.23, 10 W at 2.72 to 3.19", "W79": "H326 1.85, H325 1.85, 10 W at 2.63 to 3.21", "O154": "P153 1.54, W70 2.23", "O155": "P153 1.51, W74 2.23", "O156": "H174 1.01, P153 1.60, W69 2.29", "H325": "H326 0.86, W79 1.85", "H326": "H325 0.86, W79 1.85"}, "bader_charges_e": {"W69": 0.17, "W70": 0.26, "W74": 0.31, "W79": 0.13, "O154": -1.52, "O155": -1.5, "O156": -1.46, "H325": -0.1, "H326": -0.01, "sum over the atoms from the gas": -0.11}, "work_function_eV": 2.22, "dipole_e_Å": 2.32, "other_bonds_since_the_reactants": "W79–H326 formed"}, {"state": "the saddle", "is": "a saddle", "energy_eV": 0.89, "lengths_Å": {"H326–O155": 1.16, "H325–H326": 1.13, "H325–W79": 1.84, "O154–W70": 2.17, "O155–W74": 2.51, "O156–W69": 2.32}, "angles_deg": {"H325–H326–O155": 170, "W74–O155–H326": 73}, "imaginary_wavenumber_per_cm": 577, "bonded_neighbours_Å": {"W69": "O156 2.32, 10 W at 2.65 to 3.20", "W70": "O154 2.17, 10 W at 2.72 to 3.17", "W74": "O155 2.51, 10 W at 2.66 to 3.18", "W79": "H325 1.84, 10 W at 2.67 to 3.21", "O154": "P153 1.50, W70 2.17", "O155": "H326 1.16, P153 1.57, W74 2.51", "O156": "H174 1.02, P153 1.59, W69 2.32", "H325": "W79 1.84", "H326": "O155 1.16"}, "bader_charges_e": {"W69": 0.14, "W70": 0.3, "W74": 0.12, "W79": 0.17, "O154": -1.51, "O155": -1.44, "O156": -1.47, "H325": -0.46, "H326": 0.5}, "work_function_eV": 2.23, "dipole_e_Å": 2.31}, {"state": "the path's end", "is": "a minimum", "energy_eV": 0.87, "lengths_Å": {"H326–O155": 1.04, "H325–H326": 1.36, "H325–W79": 1.81, "O154–W70": 2.17, "O155–W74": 2.72, "O156–W69": 2.33}, "bonded_neighbours_Å": {"W69": "O156 2.33, 10 W at 2.65 to 3.19", "W70": "O154 2.17, 10 W at 2.72 to 3.17", "W74": "10 W at 2.64 to 3.17", "W79": "H325 1.81, 10 W at 2.68 to 3.21", "O154": "P153 1.50, W70 2.17", "O155": "H326 1.04, P153 1.58", "O156": "H174 1.03, P153 1.58, W69 2.33", "H325": "W79 1.81", "H326": "O155 1.04"}, "bader_charges_e": {"W69": 0.14, "W70": 0.3, "W74": 0.06, "W79": 0.2, "O154": -1.51, "O155": -1.45, "O156": -1.48, "H325": -0.48, "H326": 0.58}, "work_function_eV": 2.26, "dipole_e_Å": 2.28, "other_bonds_since_the_reactants": "W65–O275 parted"}, {"state": "the surface after the step", "is": "a minimum", "lengths_Å": {"H325–W79": 1.9}, "bonded_neighbours_Å": {"W69": "10 W at 2.64 to 3.16", "W70": "H325 2.07, 10 W at 2.63 to 3.20", "W74": "H325 2.12, 10 W at 2.64 to 3.20", "W79": "H325 1.90, 10 W at 2.65 to 3.17", "H325": "W79 1.90, W70 2.07, W74 2.12"}, "bader_charges_e": {"W69": -0.02, "W70": 0.06, "W74": 0.08, "W79": 0.11, "H325": -0.54}, "work_function_eV": 2.39, "dipole_e_Å": 2.18, "other_bonds_since_the_reactants": "W70–H325 and W74–H325 formed"}, {"state": "the leaving gas", "is": "a molecule of PC₈H₁₉O₃", "lengths_Å": {"H326–O155": 0.96}, "bonded_neighbours_Å": {"O154": "P153 1.47", "O155": "H326 0.96, P153 1.60", "O156": "H174 0.96, P153 1.60", "H326": "O155 0.96"}, "bader_charges_e": {"O154": -1.54, "O155": -1.39, "O156": -1.4, "H326": 0.61}, "homo_lumo_gap_eV": {"r²SCAN+rVV10": 6.79}}], "vibrations_at_its_top": {"method": "r²SCAN+rVV10, harmonic, with imaginary wavenumbers written as negative", "moving_atoms": "C8H20O4P", "zero_point_energy_less_the_reactants_eV": 0.07, "wavenumbers_per_cm": [3091, 3087, 3073, 3053, 3047, 3034, 3025, 3017, 3016, 3011, 3006, 3001, 2996, 2991, 2986, 2979, 2975, 2679, 1689, 1497, 1493, 1488, 1486, 1478, 1469, 1463, 1461, 1436, 1397, 1383, 1379, 1367, 1340, 1334, 1331, 1323, 1311, 1301, 1288, 1266, 1257, 1243, 1214, 1203, 1183, 1137, 1129, 1109, 1075, 1072, 1064, 1060, 1050, 1023, 1014, 993, 984, 933, 911, 898, 895, 880, 853, 819, 775, 759, 744, 738, 734, 692, 523, 487, 478, 439, 431, 423, 407, 350, 340, 325, 302, 275, 260, 230, 226, 219, 197, 184, 179, 170, 151, 145, 124, 117, 103, 94, 87, 78, -546]}, "positions_Å": {"the saddle": "W69 4.85 4.89 12.59; W70 4.65 7.65 12.69; W74 7.33 5.99 12.60; W79 7.17 8.71 12.63; C145 7.28 5.47 25.75; C146 6.46 5.89 24.54; C147 6.82 5.15 23.26; C148 6.02 5.65 22.06; C149 6.44 5.09 20.70; C150 5.62 5.71 19.58; C151 6.02 5.38 18.14; C152 5.22 6.28 17.20; P153 5.43 6.24 15.42; O154 4.74 7.44 14.84; O155 6.96 6.21 15.08; O156 4.84 4.85 14.91; H157 7.15 4.41 25.99; H158 8.35 5.64 25.57; H159 7.01 6.04 26.64; H160 5.39 5.73 24.76; H161 6.58 6.96 24.38; H162 6.67 4.07 23.39; H163 7.89 5.28 23.07; H164 4.96 5.43 22.22; H165 6.10 6.74 22.02; H166 6.35 4.00 20.70; H167 7.51 5.31 20.54; H168 5.67 6.80 19.70; H169 4.56 5.44 19.72; H170 7.09 5.57 18.00; H171 5.84 4.32 17.92; H172 4.14 6.13 17.34; H173 5.42 7.32 17.46; H174 3.87 4.58 15.08; H325 7.34 8.36 14.43; H326 7.22 7.27 14.68", "the surface after the step": "W69 4.83 4.90 12.58; W70 4.68 7.61 12.60; W74 7.30 6.01 12.59; W79 7.15 8.74 12.59; H325 6.37 7.49 13.79"}}], "rates": {"about": "Rates are by transition-state theory, from each named method's energies on r²SCAN+rVV10's structures, with a value for each temperature. The spread is the range of the methods' logarithms. rev-vdW-DF2 and optB88-vdW are close kin, so their agreement shows little. Gases are ideal, with their translation, rigid rotation, symmetry number and spin. Calculated vibrations are r²SCAN+rVV10's harmonic ones, of the whole molecule and of the surface's light atoms that it engages. A small imaginary one counts as real, and any under 50 cm⁻¹ is raised to that. Every site is taken to cover 0.2 nm², to match the calculated one, to ignore its neighbours and to trap each molecule that strikes it while it's empty. Desorption follows from that by detailed balance. “At once” marks a constant over kT/h, about 10¹³ s⁻¹, where this theory fails and no spread is given. A reaction's rate is how fast an unreacted site is converted for good, if that were its only reaction. A layer's group that leaves as a molecule counts as lost only once it's in the gas. The rate includes the wait for a molecule, so it can't exceed the collisions, and methods that all reach that limit may still differ on the barrier. Tunnelling, other conformers and a weakly bound molecule's free gliding are left out, so the spread isn't the whole error. These are single steps on an ideal face, and not rates of growth.", "celsius": [150, 250, 350, 450], "gas_pressure_Pa": 10, "log10_collisions_with_a_site_per_second": [5.3, 5.2, 5.2, 5.1], "the_whole_molecule": {"vibrations": "calculated", "entropy_of_adsorption_J_per_mol_K_at_250_C_and_1_bar": -125, "desorption": {"log10_rate_constant_per_second": {"r²SCAN+rVV10": ["at once", "at once", "at once", "at once"], "rev-vdW-DF2": ["at once", "at once", "at once", "at once"], "optB88-vdW": ["at once", "at once", "at once", "at once"]}}, "log10_share_of_sites_taken_if_it_did_not_react": {"r²SCAN+rVV10": [-8.5, -8.9, -9.2, -9.3], "rev-vdW-DF2": [-10.2, -10.2, -10.3, -10.3], "optB88-vdW": [-11.2, -11.1, -11.0, -10.9], "spread": [2.7, 2.2, 1.8, 1.6]}}, "reactions": [{"equation": "C₈H₁₈O₃P* + H₂ → OctPO₃H₂ + H*", "vibrations": "calculated", "over_its_transition_state_from_the_bound_molecule": {"log10_prefactor_per_second_at_250_C": 12.8, "arrhenius_activation_energy_eV_at_250_C": {"r²SCAN+rVV10": 1.05, "rev-vdW-DF2": 0.99, "optB88-vdW": 0.97}, "log10_rate_constant_per_second": {"r²SCAN+rVV10": [0.2, 2.6, 4.3, 5.5], "rev-vdW-DF2": [1.0, 3.3, 4.8, 5.9], "optB88-vdW": [1.3, 3.5, 5.0, 6.1], "spread": [1.1, 0.9, 0.7, 0.6]}}, "log10_reverse_rate_constant_per_second": {"r²SCAN+rVV10": ["at once", "at once", "at once", 13.2], "rev-vdW-DF2": ["at once", "at once", 13.1, 13.1], "optB88-vdW": [12.9, 12.9, 12.9, 12.9], "spread": [null, null, null, 0.3]}, "desorption_of_its_by_product": {"log10_prefactor_per_second_at_250_C": 24.0, "arrhenius_activation_energy_eV_at_250_C": {"r²SCAN+rVV10": 2.01, "rev-vdW-DF2": 1.61, "optB88-vdW": 2.18}, "log10_rate_constant_per_second": {"r²SCAN+rVV10": [0.1, 4.7, 7.8, 10.0], "rev-vdW-DF2": [4.8, 8.5, 11.0, 12.7], "optB88-vdW": [-2.0, 3.0, 6.4, 8.8], "spread": [6.8, 5.5, 4.6, 3.9]}}, "log10_chance_that_a_colliding_molecule_reacts_before_it_leaves": {"r²SCAN+rVV10": [-26.8, -20.0, -15.5, -12.2], "rev-vdW-DF2": [-22.8, -16.8, -12.8, -10.0], "optB88-vdW": [-30.1, -22.7, -17.7, -14.1], "spread": [7.3, 5.9, 4.9, 4.1]}, "log10_rate_per_site_per_second": {"r²SCAN+rVV10": [-21.5, -14.8, -10.3, -7.1], "rev-vdW-DF2": [-17.6, -11.6, -7.6, -4.9], "optB88-vdW": [-24.8, -17.5, -12.5, -9.0], "spread": [7.2, 5.9, 4.9, 4.1]}}]}, "notes_on_the_results": {"doubts": ["The layer is crowded, in that its weakest molecule gains 0.8 eV less than a lone one in r²SCAN+rVV10. Any one molecule's loss can relieve that, so a fast loss may only thin the layer."]}, "run_times": ["r²SCAN+rVV10 relaxation, with the learned potential PET-MAD choosing the steps, 10 runs (295 to 326 atoms): 204 to 1,298 s each on 32 vCPUs (AMD EPYC, Intel Xeon).", "r²SCAN+rVV10 single point, with a search for lower electronic states, 16 runs (295 to 326 atoms): 1,089 to 3,810 s each on 32 vCPUs (AMD EPYC, Intel Xeon).", "r²SCAN+rVV10 relaxation of a molecule in the DFT code, with the learned potential PET-MAD choosing the steps (2 atoms): 13 s on 8 vCPUs (AMD EPYC).", "r²SCAN+rVV10 single point of a molecule in the DFT code, with a search for lower electronic states (2 atoms): 18 s on 8 vCPUs (AMD EPYC).", "search for the step's paths with the learned potential PET-MAD and D3(BJ) (326 atoms): 11,757 s on 32 vCPUs (AMD EPYC).", "r²SCAN+rVV10 search for saddles and their ends in the DFT code, with the learned potential PET-MAD choosing the steps, 4 runs (326 atoms): 3,459 to 8,061 s each on 32 vCPUs (AMD EPYC, Intel Xeon).", "r²SCAN+rVV10 relaxation of a molecule in the DFT code, with the learned potential PET-MAD choosing the steps, 2 runs (31 atoms): 45 to 55 s each on 16 vCPUs (AMD EPYC, Intel Xeon).", "r²SCAN+rVV10 single point of a molecule in the DFT code, with a search for lower electronic states, 2 runs (31 atoms): 38 to 106 s each on 16 vCPUs (AMD EPYC, Intel Xeon).", "anneals by molecular dynamics, and relaxations with a learned potential, and not DFT, 2 runs (295 atoms): 37 to 61 s each on one shared H100.", "rev-vdW-DF2 single point of a molecule in the DFT code, with a search for lower electronic states (2 atoms): 10 s on 8 vCPUs (AMD EPYC).", "optB88-vdW single point of a molecule in the DFT code, with a search for lower electronic states (2 atoms): 10 s on 8 vCPUs (AMD EPYC).", "RPBE single point of a molecule in the DFT code, with a search for lower electronic states (2 atoms): 6 s on 8 vCPUs (AMD EPYC).", "rev-vdW-DF2 single point of a molecule in the DFT code, with a search for lower electronic states, 2 runs (31 atoms): 45 to 69 s each on 16 vCPUs (Intel Xeon).", "optB88-vdW single point of a molecule in the DFT code, with a search for lower electronic states, 2 runs (31 atoms): 52 to 77 s each on 16 vCPUs (AMD EPYC, Intel Xeon).", "RPBE single point of a molecule in the DFT code, with a search for lower electronic states, 2 runs (31 atoms): 25 to 46 s each on 16 vCPUs (Intel Xeon).", "rev-vdW-DF2 single point, with a search for lower electronic states, 2 runs (324 to 326 atoms): 488 to 736 s each on 32 vCPUs (AMD EPYC).", "optB88-vdW single point, with a search for lower electronic states, 2 runs (324 to 326 atoms): 536 to 637 s each on 32 vCPUs (AMD EPYC).", "RPBE single point, with a search for lower electronic states, 2 runs (324 to 326 atoms): 546 to 656 s each on 32 vCPUs (AMD EPYC).", "rev-vdW-DF2 single points on 4 structures in the DFT code, with a search for lower electronic states, 2 runs (326 atoms): 6,543 to 8,148 s each on 32 vCPUs (Intel Xeon).", "optB88-vdW single points on 4 structures in the DFT code, with a search for lower electronic states, 2 runs (326 atoms): 1,838 to 1,929 s each on 32 vCPUs (AMD EPYC).", "RPBE single points on 4 structures in the DFT code, with a search for lower electronic states, 2 runs (326 atoms): 1,773 to 2,906 s each on 32 vCPUs (AMD EPYC).", "r²SCAN+rVV10 force constants by finite differences in the DFT code, 15 runs (295 to 326 atoms): 370 to 8,555 s each on 32 vCPUs (AMD EPYC, Intel Xeon).", "r²SCAN+rVV10 force constants by finite differences in the DFT code (2 atoms): 25 s on 8 vCPUs (AMD EPYC).", "r²SCAN+rVV10 force constants by finite differences in the DFT code (31 atoms): 4,028 s on 16 vCPUs (Intel Xeon)."]}